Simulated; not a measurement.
{"kind": "a ferroelectric domain wall in a random alloy", "material": "Al₀.₉₅₄La₀.₀₄₆N", "phase": "wurtzite (P6₃mc), whose non-polar parent has flat hexagonal layers. That phase is assumed, and needn't be the stable one, nor switch in practice", "condition": "on its own relaxed lattice", "wall": "180° wall on (10-10), the zigzag inversion boundary IDB*", "method": "Plane-wave PAW DFT at 0 K, with no applied field and no zero-point energy, in the DFT code, whose builds are named with the runs below. The main method is r²SCAN+rVV10, on whose forces the structures were relaxed. The periodic cell has 216 sites and two walls, and is 24 Å long. It holds one random arrangement (number 1), with the guests spread evenly over the planes, and its lattice is the single domain's, relaxed in the host's shape. The wall's energy is the mean of four walls, from two cells in which the domains have changed places, so that the alloy's local preference for either domain cancels. One wall was then put at four places, 2.7 Å apart, which climbing elastic bands join, with the wall held flat, so that all the rows of atoms in one plane reverse together. A wall that moves row by row meets lower barriers. The learned potential PET-MAD proposed starts and steps. It relaxed 6 shaken copies of each single domain, 11 of each place of the wall and several starting paths for each band, and DFT tried the lowest. A copy of a single domain in which a row had reversed wasn't counted, though in a rich alloy one can be lower. The values in r²SCAN, PBEsol, LDA and HSE06 are single points on the main method's structures, stretched as each one's lattice of the pure host is, which tend to agree better than separate relaxations would. In a rich alloy the pure host's stretch leaves the other methods under stress. The DFT code's energies are on a shifted 2×2×1 k-mesh, at a cutoff of 540 eV (510 in HSE06). Its search for lower electronic states was on for each of those points, which were closed shells, without spin.", "numerical_checks": "One arrangement in a small cell is only a sample. Along one series of AlScN the wall's energy strayed from a smooth trend by up to about 20%. Barriers hold only for the cell that is named, since in AlN eight lone defects' effects on one changed by 100% of their mean size, on average, in a cell of twice the area.", "series": ["The 180° wall on (10-10), the zigzag inversion boundary IDB*, in AlN alloyed with La, in arrangement 1, changing the share of its Al that is replaced", "The 180° wall on (10-10), the zigzag inversion boundary IDB*, in AlN with about 4% of its Al replaced, in arrangement 1, changing the guests"], "lab_check": "No measured barrier or binding energy was found, nor any directly measured wall energy, so those are unchecked. The main method met five of six marks on walls' structure and gap, which were set beforehand. At GaN's (10-10) wall one domain's Ga layers lie 7.5 pm along c from the other's N layers, against a measured 8 ± 1 (7% less), and the wall expands by 4.7 pm, against 0 ± 4, which is the miss (1.7% of the planes' spacing; Labat et al., doi:10.1021/acsnano.5b03857). That plane is lower than (11-20), as is seen. The gap there is unchanged within 0.4%, where luminescence suggests a fall of 0.55% (arXiv:1607.04036). That met its mark only barely, so small changes of a gap shouldn't be trusted. In GaN with 31% Sc, the steps between facing columns are 2% larger for the metals, and 15% smaller for N, than those imaged in a film that its authors modelled at that share (arXiv:2312.08645).", "wall_energy_mJ_per_m2": {"r²SCAN+rVV10": 224, "r²SCAN": 212, "PBEsol": 215, "LDA": 228, "HSE06": 212}, "mean_barrier_of_the_three_steps_in_both_directions_mJ_per_m2": {"r²SCAN+rVV10": 524, "r²SCAN": 521, "PBEsol": 482, "LDA": 507, "HSE06": 518}, "agreement": "The methods agree on the sign of the wall's energy, and span 7% of the largest value. The methods agree on the sign of the mean barrier to one step of the wall, and span 8% of the largest value.", "frame": "The wall lies in the xy plane, with the domain A above it and B below, and a step moves it upwards, so that B grows. From the non-polar parent, A's cations are shifted against its anions towards +x, and B's towards −x, and at a 90° wall both towards +z as well. A row is a line of atoms along x.", "steps": [{"band": 1, "cations_in_the_rows_that_reverse": {"Al": 12}, "barrier_upwards_and_downwards_eV": {"r²SCAN+rVV10": [2.824, 2.857], "r²SCAN": [2.817, 2.849], "PBEsol": [2.642, 2.672], "LDA": [2.731, 2.764], "HSE06": [2.807, 2.838]}}, {"band": 2, "cations_in_the_rows_that_reverse": {"Al": 11, "La": 1}, "barrier_upwards_and_downwards_eV": {"r²SCAN+rVV10": [3.561, 3.509], "r²SCAN": [3.566, 3.504], "PBEsol": [3.242, 3.216], "LDA": [3.363, 3.336], "HSE06": [3.514, 3.464]}}, {"band": 3, "cations_in_the_rows_that_reverse": {"Al": 12}, "barrier_upwards_and_downwards_eV": {"r²SCAN+rVV10": [2.973, 2.899], "r²SCAN": [2.958, 2.898], "PBEsol": [2.776, 2.681], "LDA": [2.877, 2.78], "HSE06": [2.941, 2.863]}}], "in_r²SCAN+rVV10": {"lattice_Å": {"a": 3.143, "c": 5.037}, "shift_between_the_domains_as_a_share_of_the_pure_host's": 1.013, "wall's_area_in_the_cell_Å2": 95.0, "pure_host's_wall_energy_mJ_per_m2": 257, "bonds_and_charges": {"about": "An ion's neighbours are the counter-ions within 1.27 times the mean of its three shortest bonds.", "in_a_single_domain": {"Al": {"ions_by_number_of_neighbours": {"4": 103}, "shortest_mean_longest_bond_Å": [1.844, 1.899, 2.009], "least_and_most_Bader_charge": [2.49, 2.5]}, "N": {"least_and_most_Bader_charge": [-2.51, -2.32]}, "La": {"ions_by_number_of_neighbours": {"4": 5}, "shortest_mean_longest_bond_Å": [2.269, 2.297, 2.36], "least_and_most_Bader_charge": [1.8, 1.81]}}, "within_2.9_Å_of_the_walls": {"Al": {"ions_by_number_of_neighbours": {"4": 45}, "shortest_mean_longest_bond_Å": [1.818, 1.894, 2.036], "least_and_most_Bader_charge": [2.48, 2.51]}, "N": {"least_and_most_Bader_charge": [-2.51, -2.31]}, "La": {"ions_by_number_of_neighbours": {"4": 1, "5": 2}, "shortest_mean_longest_bond_Å": [2.246, 2.372, 2.785], "least_and_most_Bader_charge": [1.82, 1.83]}}}}, "gap_on_the_k-mesh,_which_misses_Γ,_in_a_single_domain_and_with_the_walls_eV": {"r²SCAN+rVV10": [4.38, 3.8], "HSE06": [5.3, 4.67]}, "structure_in_r²SCAN+rVV10": {"about": "The atoms within 2.9 Å of the plane where the domains were joined, in Å.", "cell": [[10.074, 0.0, 0.0], [0.0, 9.428, 0.0], [0.201, 1.565, 24.566]], "atoms": ["Al -0.395 6.258 -1.797", "N 2.769 6.268 -1.883", "Al -0.415 0.006 -1.809", "N 2.746 0.004 -1.777", "Al -0.383 3.164 -1.814", "N 2.774 3.157 -1.851", "Al 4.685 6.233 -1.744", "N 7.805 6.261 -1.804", "Al 4.694 0.056 -1.707", "N 7.793 0.003 -1.805", "Al 4.676 3.131 -1.777", "N 7.787 3.161 -1.846", "Al 2.102 7.796 -1.024", "N 0.176 7.856 -1.002", "Al 2.091 1.637 -1.005", "N 0.165 1.576 -0.983", "Al 2.190 4.712 -0.951", "N 0.255 4.711 -0.934", "Al 7.246 7.846 -0.978", "N 5.296 7.849 -0.920", "Al 7.240 1.585 -0.963", "N 5.301 1.606 -0.845", "Al 7.170 4.707 -0.956", "N 5.241 4.680 -0.873", "Al 0.268 7.794 0.903", "N 2.143 7.572 0.794", "Al 0.259 1.633 0.917", "N 2.135 1.850 0.811", "Al 0.385 4.714 0.959", "N 2.309 4.714 0.939", "Al 5.554 7.820 0.968", "N 7.458 7.822 0.907", "Al 5.564 1.617 1.007", "N 7.471 1.607 0.922", "Al 5.387 4.702 0.989", "N 7.308 4.710 0.924", "La 2.907 9.424 1.814", "N -0.172 9.423 1.836", "Al 2.885 3.198 1.804", "N -0.251 3.185 1.847", "Al 2.886 6.230 1.798", "N -0.253 6.248 1.840", "Al 7.932 9.424 1.824", "N 5.249 9.424 1.854", "Al 7.951 3.190 1.801", "N 4.799 3.125 1.858", "Al 7.946 6.240 1.790", "N 4.802 6.303 1.831"]}, "run_times": ["r²SCAN+rVV10 relaxation of the unit cell, with starts or steps proposed by the learned potential PET-MAD, and its Berry phases (4 atoms): 26 s on 8 vCPUs (AMD EPYC).", "r²SCAN+rVV10 relaxations and elastic bands of a clean wall in the DFT code, with starts or steps proposed by the learned potential PET-MAD (36 atoms): 259 s on 8 vCPUs (AMD EPYC).", "r²SCAN+rVV10 single points, with a search for lower electronic states (36 atoms): 39 s on 8 vCPUs (AMD EPYC).", "r²SCAN+rVV10 relaxations of the alloy's two single domains, in the DFT code, with starts or steps proposed by the learned potential PET-MAD (216 atoms): 311 s on 16 vCPUs (AMD EPYC).", "r²SCAN+rVV10 relaxations of the alloy with the wall at one place, in the DFT code, with starts or steps proposed by the learned potential PET-MAD, 5 runs (216 atoms): 157 to 183 s each on 16 vCPUs (AMD EPYC).", "r²SCAN+rVV10 elastic bands of one step of the wall, in the DFT code, with starts or steps proposed by the learned potential PET-MAD, 3 runs (216 atoms): 1,310 to 2,102 s each on 16 vCPUs (AMD EPYC).", "r²SCAN+rVV10 single points, with a search for lower electronic states (216 atoms): 348 s on 16 vCPUs (AMD EPYC).", "r²SCAN relaxation of the unit cell, with starts or steps proposed by the learned potential PET-MAD, and its Berry phases (4 atoms): 22 s on 8 vCPUs (AMD EPYC).", "r²SCAN single points, with a search for lower electronic states (216 atoms): 297 s on 16 vCPUs (AMD EPYC).", "PBEsol relaxation of the unit cell, with starts or steps proposed by the learned potential PET-MAD, and its Berry phases (4 atoms): 20 s on 8 vCPUs (AMD EPYC).", "PBEsol single points, with a search for lower electronic states (216 atoms): 271 s on 16 vCPUs (AMD EPYC).", "LDA relaxation of the unit cell, with starts or steps proposed by the learned potential PET-MAD, and its Berry phases (4 atoms): 17 s on 8 vCPUs (AMD EPYC).", "LDA single points, with a search for lower electronic states (216 atoms): 238 s on 16 vCPUs (AMD EPYC).", "HSE06 relaxation of the unit cell, with starts or steps proposed by the learned potential PET-MAD (4 atoms): 19 s on 8 vCPUs (AMD EPYC).", "HSE06 single points, with a search for lower electronic states (216 atoms): 122 s on one H200."]}